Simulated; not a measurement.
{"formula": "Zr2Au6Zn", "space_group": "C2/m", "property": "optical response and colour of a metal", "method": {"name": "r²SCAN", "program": "dft", "known_error": "In our tests on 21 metals, its reflectance near 633 nm missed the measured one by 4 percentage points in the median, but by 19 to 28 in copper, TiN and AuAl₂, and in an earlier test by 38 in VN."}, "notes": ["The spectrum is that of independent particles, without local fields or spin–orbit coupling. The free electrons' damping isn't calculated, but taken as 0.1 eV. The transitions between bands are smeared by 0.1 eV, and their lifetimes, which would smooth peaks and dips, are left out.", "A reflectance is a flat surface's at normal incidence, and the colour is that of its mirror reflection in daylight. They and ε are means over polarisations. The film is free-standing and has that mean ε, and the sunlight is AM1.5G. The sphere is far smaller than the wavelength, and a value for a range is a mean over photon energy.", "r²SCAN puts the filled d bands of Au too high, so any transitions from them begin too low, in a true metal by some tenths of an eV.", "The lowest plasmon is taken as the first energy at which ε₁ rises through zero with an ε₂ under 2, or under 5 if that zero is sharp. The strongest peak of energy loss can lie far higher. Over 8 eV ε₁ often grazes zero, so the plasmon can be many eV wide, and another zero could have counted. Its energy hasn't been tested against measurement."], "structure": {"cell": {"a": 4.976, "b": 15.193, "c": 4.964, "beta": 119.37}, "sites": [["Zr", "4g", 0, 0.1618, 0], ["Au", "4i", 0.3332, 0, 0.1734], ["Au", "8j", 0.1672, 0.3339, 0.3314], ["Zn", "2c", 0, 0, 0.5]], "relaxed_in": "r²SCAN", "starting_structure": "a calculated one from the Alexandria database"}, "values": {"unscreened_plasma_energy_of_free_electrons_eV": 3.62, "least_unscreened_plasma_energy_over_polarisations_eV": 3.17, "polarisation_of_plasmon_and_onset": "in the direction in which the crystal conducts best", "lowest_plasmon_eV": 11.86, "interband_onset_eV": null, "reflectance_percent": {"450 nm": 50, "550 nm": 51, "633 nm": 49, "650 nm": 48}, "permittivity_at_633_nm": {"ε1": 6.4, "ε2": 19}, "interband_ε2": {"0.5 eV": 51, "0.75 eV": 38, "1 eV": 30, "1.25 eV": 24, "1.5 eV": 21, "2 eV": 19, "3 eV": 15, "5 eV": 11}, "colour_CIELAB": {"L*": 77, "a*": -3, "b*": 1, "C*": 3}, "sunlight_absorbed_by_an_opaque_piece_percent": 46, "daylight_through_a_10_nm_film_percent": 22, "width_of_hyperbolic_range_eV": 0.0, "absorption_of_a_small_sphere_in_water_um2_per_um3": {"400 to 700 nm": 13, "700 to 1350 nm": 5.9}, "mean_interband_ε2_from_800_to_2500_nm": 31}, "ground_state": {"method": "r²SCAN", "program": "dft", "energy_above_hull_meV_per_atom": 33, "magnetic_order": "none"}, "notes_on_the_results": {"notes": ["The free electrons' plasma energy is 3.62 eV (4.2 at 4° from a, 3.3 nearly perpendicular to the ab plane and 3.2 along b). The plasmon is given for light polarised in the direction in which the crystal conducts best. That polarisation's ε₁ first rises through zero at 1.38 eV, but with an ε₂ of 21 that is too damped to count as a plasmon. The lowest zero that is sharp, or has little loss, is the plasmon at 11.86 eV.", "Up to 8 eV, the mean ε₂ of the transitions between bands has a local peak of 13 at 5.3 eV. For light polarised in the direction in which the crystal conducts best, the ε₂ of the transitions between bands is already over 1 at 0.3 eV, the lowest energy that is looked at, so no onset is given. A clear window, in which it stays under 1 just above the plasmon, is looked for only where the plasmon lies under 5 eV.", "At 633 nm, depending on the polarisation, the reflectance runs from 46 to 52%, a contrast of 6 points.", "The absorption of a small sphere of it in water has no strong, clear peak between 0.5 and 5 eV, but rises to 40 μm² per μm³ by 5 eV. The sphere's plasmon needs ε₁ near −3.5 and a small ε₂.", "From 3.28 eV to 4.30 eV, ε₁ is negative for one polarisation and positive for another, and that is the widest of several such stretches. But to count as hyperbolic it has to be larger in size than ε₂ in both, and no such range is 0.05 eV wide. Within that stretch it comes nearest at 3.98 eV, where ε is −1.6 + 10i along b and 1.6 + 10i nearly perpendicular to the bc plane."]}, "run_times": {"this_property": ["r²SCAN single point with independent-particle optics (9 atoms, 375 k-points, 135 bands, k·p interpolation between the k-points): 3.2 min on 4 vCPUs (AMD EPYC)."]}}